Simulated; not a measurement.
{"formula": "Nb(AsF6)F4", "space_group": "P-1", "property": "electric field gradients and quadrupole couplings", "method": {"name": "r²SCAN+rVV10", "program": "dft", "known_error": "In our tests on 74 crystals, 83 quadrupole couplings of various elements lay typically 10% from the measured ones, and within 25% four times in five, though small ones can be far off."}, "notes": ["The gradients are for atoms at rest. Vzz is the tensor's principal value of largest size. A coupling is the size of eQVzz/h, for the isotope's tabulated quadrupole moment Q (Stone, IAEA, INDC(NDS)-0833, 2021). A site's number counts its element's sites in the structure's order.", "The remaining notes are on the crystal's structure and ground state.", "The gap of a halide in r²SCAN+rVV10 is typically 25 to 35% too narrow, by our tests."], "structure": {"cell": {"a": 5.574, "b": 6.812, "c": 9.284, "alpha": 87.6, "beta": 73.17, "gamma": 78.76}, "sites": [["Nb", "2i", 0.1662, 0.3666, 0.2299], ["As", "2i", 0.4613, 0.2559, 0.6932], ["F", "2i", 0.0032, 0.2207, 0.1438], ["F", "2i", 0.0928, 0.2772, 0.4245], ["F", "2i", 0.1572, 0.5947, 0.1172], ["F", "2i", 0.2152, 0.4603, 0.66], ["F", "2i", 0.254, 0.0969, 0.7242], ["F", "2i", 0.2892, 0.9127, 0.2762], ["F", "2i", 0.3395, 0.5517, 0.3424], ["F", "2i", 0.3591, 0.3395, 0.8769], ["F", "2i", 0.4381, 0.7848, 0.4959], ["F", "2i", 0.494, 0.2409, 0.1458]], "relaxed_in": "r²SCAN+rVV10", "starting_structure": "a guess, made by putting other elements into another crystal's structure, and relaxing or resizing it with learned potentials"}, "values": {"sites": {"Nb": {"Vzz_1e21_V_per_m2": -12.7, "asymmetry": 0.34, "isotope": "93Nb", "quadrupole_coupling_size_MHz": 97.9, "highest_NQR_line_MHz": 16.2}, "As": {"Vzz_1e21_V_per_m2": -6.55, "asymmetry": 0.68, "Vzz_axis": "towards a neighbouring F", "isotope": "75As", "quadrupole_coupling_size_MHz": 49.2, "highest_NQR_line_MHz": 26.4}, "F1": {"Vzz_1e21_V_per_m2": 3.75, "asymmetry": 0.38}, "F2": {"Vzz_1e21_V_per_m2": 6.34, "asymmetry": 0.32}, "F3": {"Vzz_1e21_V_per_m2": 6.28, "asymmetry": 0.36}, "F4": {"Vzz_1e21_V_per_m2": 17.9, "asymmetry": 0.04}, "F5": {"Vzz_1e21_V_per_m2": 21.5, "asymmetry": 0.05}, "F6": {"Vzz_1e21_V_per_m2": 20.9, "asymmetry": 0.07}, "F7": {"Vzz_1e21_V_per_m2": 18.0, "asymmetry": 0.05}, "F8": {"Vzz_1e21_V_per_m2": 21.4, "asymmetry": 0.03}, "F9": {"Vzz_1e21_V_per_m2": 22.3, "asymmetry": 0.02}, "F10": {"Vzz_1e21_V_per_m2": 4.08, "asymmetry": 0.29}}}, "ground_state": {"method": "r²SCAN+rVV10", "program": "dft", "energy_above_hull_meV_per_atom": 0, "magnetic_order": "none"}, "notes_on_the_results": {"notes": ["By Löwdin's projections, As's p orbital along the axis of Vzz holds 0.56 electrons, and the two across it 0.56 each on average. These counts move charge from anions to cations, so they compare only between sites with like neighbours, and to about 0.03 electron. In our tests an imbalance of under 0.2 electron followed the gradient poorly."]}, "run_times": {"this_property": ["r²SCAN+rVV10 single point with electric field gradients (24 atoms, 140 k-points): 20 s on 16 vCPUs (AMD EPYC).", "r²SCAN+rVV10 single point (24 atoms, 140 k-points): 27 s on 16 vCPUs (AMD EPYC).", "Together these used 13 vCPU-minutes."]}}